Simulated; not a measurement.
{"formula": "TbZn12", "space_group": "I4/mmm", "property": "Bader charges", "method": {"name": "r²SCAN, with Bader's analysis of the density", "program": "our DFT code", "known_error": "In our tests on ten compounds of lanthanides with 4f in the core, our DFT code's charge on the lanthanide was 0.03 to 0.08 e higher than VASP's, and no other element's differed by more."}, "notes": ["Sites are numbered by element in the order of the structure's list, and are given only where an element's atoms differ by 0.05 e or more.", "A Bader charge is not an oxidation state: in a salt it's usually smaller, and in an alloy it also counts how the atoms share the space.", "Our own script averages the atoms' charges, and gives any maximum of the density on a bond between two like atoms of a non-metal or metalloid to those atoms.", "Electrons between the atoms, as in an electride, count as an atom's unless the density has a maximum there.", "The remaining notes are on the crystal's structure and ground state.", "Tb is calculated as trivalent, with its 4f electrons held in the core, so their moment and levels are left out. Its PAW file is pslibrary's, regenerated with an added f projector that was set by agreement with VASP."], "structure": {"cell": {"a": 8.756, "c": 5.117}, "sites": [["Tb", "2a", 0, 0, 0], ["Zn", "8f", 0.25, 0.25, 0.25], ["Zn", "8i", 0.3546, 0, 0], ["Zn", "8j", 0.2818, 0.5, 0]], "relaxed_in": "r²SCAN", "starting_structure": "a calculated one from the Materials Project"}, "values": {"mean_charges_e": {"Tb": 1.48, "Zn": -0.12}, "charges_of_unlike_sites_e": {"Zn1": -0.14, "Zn2": -0.06, "Zn3": -0.17}, "mean_basin_volumes_Å3": {"Tb": 17.6, "Zn": 14.9}}, "ground_state": {"method": "r²SCAN", "program": "our DFT code", "energy_above_hull_meV_per_atom": 0, "magnetic_order_without_4f_moments": "none"}, "run_times": {"this_property": ["Our DFT code, r²SCAN single point with Bader charges (13 atoms, 500 k-points): 39 s on 4 vCPUs (AMD EPYC)."]}}